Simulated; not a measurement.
{"formula": "VO2", "space_group": "C2/m", "property": "phonon-limited electrical resistivity", "method": {"name": "Harmonic phonons and their coupling to each spin's electrons by linear response in PBEsol, without spin–orbit coupling, and then the Boltzmann equation with the spins held in the ground state's order, whose result our own script scales to the converged plasma energies", "program": "dft", "known_error": "It leaves out magnons and disorder of the spins, and in our tests it gave 0.24 to 0.79 times the measured resistivities of seven magnets that are ordered at 300 K, and Fe's current a polarisation of 21%, against 77% measured in a film (arXiv:2412.20531)."}, "notes": ["The mesh of phonons stands for a supercell 11 Å wide.", "The current is shared between the spins by Ziman's formula, as if only phonons scattered, and no collision flipped a spin.", "Magnons and disorder of the spins are left out. They add to the resistivity and mix the two spins' currents, the more so the nearer the ordering temperature is, which isn't calculated here.", "A magnet's phonons are interpolated plainly, with no correction from the mesh for the Fermi surface, which can put λ a fifth or more off.", "These numbers are for spins that are held in order, which can itself make directions differ. If the real crystal orders only below 300 K, or not at all, then at 300 K its current isn't polarised, and any disordered moments may scatter more than the phonons do.", "It's in PBEsol since the DFT code's linear response in r²SCAN doesn't take magnets.", "The remaining notes are on the crystal's structure and ground state.", "Without a U, r²SCAN can turn an insulating oxide or halide with moments into a metal.", "r²SCAN can give a metal moments that are too large, or that the real one lacks, and can choose the wrong order."], "caution": "Some of these results are doubtful; see the notes after them.", "structure": {"cell": {"a": 11.998, "b": 3.655, "c": 6.439, "beta": 106.64}, "sites": [["V", "4i", 0.1012, 0, 0.1896], ["V", "4i", 0.1927, 0, 0.7706], ["O", "4i", 0.0607, 0, 0.8715], ["O", "4i", 0.1346, 0, 0.5068], ["O", "4i", 0.2693, 0, 0.1582], ["O", "4i", 0.3624, 0, 0.7905]], "relaxed_in": "r²SCAN", "starting_structure": "a measured one from the Crystallography Open Database"}, "values": {"resistivity_300K_microohm_cm": 320, "principal_resistivity_300K_microohm_cm": [130, 1000, 1300], "current_weighted_mean_free_path_300K_nm": 0.99, "currents_spin_polarisation_towards_the_majority_percent": 100, "carriers_by_spin": {"majority": {"plasma_energy_eV": 1.7, "states_at_fermi_level_per_eV_per_atom": 0.44, "electron_phonon_coupling_lambda": 0.96, "transport_electron_phonon_coupling": 0.95}, "minority": {"has_next_to_no_states_at_fermi_level": true}}}, "ground_state": {"method": "r²SCAN", "program": "dft", "energy_above_hull_meV_per_atom": 0, "magnetic_order": "ferromagnetic"}, "notes_on_the_results": {"notes": ["The values aren't for the structure given, but for the one to which it relaxes again in PBEsol, where its volume is 2.1% smaller, its cell's proportions change by 3% and its atoms move by up to 0.10 Å. The moments within its atoms' spheres are 8% below the ground state's, and its net moment is 1.00 μB per formula unit, against the ground state's 1.00.", "The resistivity that is given without an axis is the inverse of the conductivity's mean over directions, any mean free path is a mean too, and each plasma energy a root mean square. The mean free path is so short that a real crystal's resistivity would begin to saturate.", "Any mean free path isn't scaled to the converged plasma energies, and its convergence wasn't checked. With an eighth of the points on the mesh for the Fermi surface, the resistivity differs by up to 4%. For any spin that carries much of the current, the full mesh's density of states is within 3% of the converged one. The phonons' own mesh wasn't refined. The phonons were calculated directly at none of the wavevectors that would double the primitive cell, so an instability there could be missed."]}, "run_times": {"this_property": ["PBEsol single point, 2 runs (12 atoms, spin-polarised): 7 s (80 k-points) and 26 s (800 k-points) on 4 vCPUs.", "PBEsol relaxation (12 atoms, 288 k-points, spin-polarised, 8 steps): 22 s on 16 vCPUs (Intel Xeon).", "PBEsol DFPT electron–phonon coupling with its ground state and Boltzmann resistivity (12 atoms, 243 k-points, 9-point q-mesh, 4,608-point fine k- and q-mesh, spin-polarised): 31 min on 60 vCPUs (AMD EPYC).", "Together these used 31 vCPU-hours."]}}